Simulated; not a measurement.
{"formula": "Mo12Ga2AlSi", "space_group": "Pmmm", "property": "plasma frequency and Fermi velocity", "method": {"name": "r²SCAN", "program": "The DFT code and BoltzTraP2 26.3.1", "known_error": "In our tests on 28 metals, its plasma frequencies missed the measured ones by 13% in the median and were mostly too high, most of all in the magnets Fe and FeSn, at 1.7 and 2.6 times the measured."}, "notes": ["BoltzTraP2 interpolated the bands from 2555 irreducible k-points. The sums over the Fermi surface are at 300 K, without spin–orbit coupling. The plasma frequency is Drude's, unscreened. All electrons are taken to have one mean free path λ, which isn't calculated. Correlations that make electrons heavier are left out."], "structure": {"cell": {"a": 4.928, "b": 4.928, "c": 9.852}, "sites": [["Mo", "2i", 0.2505, 0, 0], ["Mo", "2j", 0.2514, 0, 0.5], ["Mo", "2r", 0, 0.5, 0.1248], ["Mo", "2r", 0, 0.5, 0.3762], ["Mo", "4v", 0.5, 0.251, 0.2523], ["Ga", "2q", 0, 0, 0.2498], ["Al", "1f", 0.5, 0.5, 0], ["Si", "1h", 0.5, 0.5, 0.5]], "relaxed_in": "r²SCAN", "starting_structure": "a calculated one, made by putting other elements into a structure from the Materials Project or the Crystallography Open Database and relaxing it with the learned potential PET-OMat"}, "values": {"plasma_frequency_eV": 4.4, "rms_fermi_velocity_1e5_m_per_s": 4.83, "resistivity_times_mean_free_path_1e-16_ohm_m2": 12.8, "lowest_plasma_frequency_eV": 4.0, "highest_plasma_frequency_eV": 4.6, "resistivity_times_mean_free_path_along_best_axis_1e-16_ohm_m2": 11.7, "resistivity_times_mean_free_path_along_worst_axis_1e-16_ohm_m2": 15.7}, "ground_state": {"method": "r²SCAN", "program": "dft", "energy_above_hull_meV_per_atom": 2, "magnetic_order": "none"}, "notes_on_the_results": {"notes": ["The plasma frequency is 4.60 eV along a, 4.58 along b and 4.00 along c, with a root mean square of 4.40. On their own k-mesh, these sums have 0.47 states per eV and atom at the Fermi level.", "The resistivity times λ is 11.7 × 10⁻¹⁶ Ω m² along a, 11.8 along b and 15.7 along c, with a harmonic mean of 12.8."]}, "run_times": {"this_property": ["r²SCAN single point with band energies, 12 runs (16 atoms, 180 k-points): from 13 s (bands at 64 k-points) to 59 s (bands at 852 k-points) on 16 vCPUs (AMD EPYC), summing to 6.4 min.", "BoltzTraP2, band interpolation and Boltzmann transport, 5 runs (16 atoms, 10 bands): from 3 s (64 irreducible k-points) to 39 s (2,555 irreducible k-points) on 4 vCPUs (AMD EPYC), summing to 58 s.", "Together these used 1.8 vCPU-hours."]}}